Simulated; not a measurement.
{"film": "amorphous MgSiO₃", "guest": "Ag", "charge": "+1", "method": "Plane-wave PAW DFT in our DFT code, at Γ, in fixed periodic cells with one added atom of the guest. Many starts were proposed by a learned potential, and r²SCAN found every structure here, with a cutoff of 330 eV, coarse grids and a held total spin. Energies are single points at those structures, with a free spin and the program's search for lower electronic states, in r²SCAN, r²SCAN+rVV10 and PBEsol at 570 eV, and in HSE06 and DD-PBE0 at 510 eV. (The cutoffs are smooth, and the program's warnings quote their upper ends, 10% higher.) Another method may prefer another site, spin or path than r²SCAN's. DD-PBE0 is PBE0 with 1/ε∞ of exact exchange, here 0.4. A full shell with a wide gap was tested for a magnetic state only in r²SCAN. There is no spin–orbit coupling, and no thermal or zero-point term. A cell's highest filled and lowest empty Kohn–Sham levels are given where they lie at the guest, shifted for its images, which can put them outside the gap.", "cells": "The film is modelled by 5 periodic cells, with no surface, which were chosen from 8 for a low energy and a wide gap. They were quenched from the melt, with springs to keep hot anions from pairing: 5 by the learned potential NEP89, under 1 GPa, at a median of about 9 K/ps. The learned potential PET-MAD-S 1.6 then annealed each briefly and kept whichever of 210 or more local disturbances lowered it, and r²SCAN+rVV10 relaxed it to zero stress. This record uses 2 of them.", "check_against_measurements": "This film and charge haven't been checked. In the method's main check, which it missed, singly charged ions' barriers in SiO₂ and As₂Se₃ were about a quarter too low. Six looser comparisons were from 56% too low to 31% too high, and four disputed or doubtful measurements were missed by factors of 2 to 9.", "known_errors": "Cells' barriers scatter by a median 21% of their mean. A missed chain leaves a barrier too high, and a missed site too low. Searched twice as hard from another seed, 11 barriers under 2.8 eV moved by a mean of 7% (37% at worst). Higher ones are usually too high: 11 moved by a mean of 12% (39% at worst), mostly downwards. The RPA, at r²SCAN's structures, differed from 113 full shells' barriers by a mean of 4%, and VASP's r²SCAN from 14 barriers by 1%. In cells four times as large, 9 barriers at charge +1 moved by a mean of 1.4%, and 3 other saddles weren't found again. Real films have rarer and deeper traps, and other defects, than a few small cells do.", "film_alone": {"atoms_in_a_cell": {"Mg": 22, "O": 66, "Si": 22}, "density_g_per_cm3": 2.81, "r²SCAN_permittivity_at_Γ_as_a_median_of_three_cells": {"static": 7.14, "optical": 2.53}, "gap_at_Γ_eV": {"r²SCAN": 4.49, "r²SCAN+rVV10": 4.39, "PBEsol": 3.8, "HSE06": 5.57, "DD-PBE0": 7.84}}, "definitions": "A cell's barrier is the highest top on the lowest chain of hops found that takes the guest from its lowest site to a site at least 10 Å away, and counts from the lowest site. The search, in r²SCAN, pulled the guest from the low sites in many directions, ran elastic bands between some of them, converged the saddles that mattered, and relaxed to both sides of each. The other methods were run only at the first site and r²SCAN's one or two highest tops, so they can miss their own highest. It's that atom's own barrier, with no field and no other defect. The charge is the whole cell's, and the barrier has no correction for its images. The film's strain energy is that of its atoms as they stand, with the guest taken away, over the untouched film. Its lasting change compares the last site with the first, each emptied and relaxed. Two of the film's atoms count as bonded up to 0.33 Å over their covalent radii's sum, unless both are Si, Ge, B or P and they share two or more N, O or C neighbours. A bond is listed as broken or made only if their distance also changes by over 0.5 Å, and a metal's contacts with metals, Si or Ge aren't listed.", "this_charge's_mean_energy_over_the_stablest_at_mid-gap_eV": {"r²SCAN": 0.0, "HSE06": 0.0}, "mean_barrier_eV": {"r²SCAN+rVV10": 1.93, "PBEsol": 1.78, "DD-PBE0": 1.95}, "methods_spread_percent_of_r²SCAN's": 9, "methods_agree_on_the_cells'_order": true, "rates": {"about": "log₁₀ of the rate a second of such a move, from each method's mean barrier, with an assumed prefactor of 10¹³ a second, no field, and the film and the charge unchanged. An error of 0.2 eV is 1.5 powers of ten at 400 °C.", "100 °C": {"r²SCAN": -13.2, "r²SCAN+rVV10": -13.1, "PBEsol": -11.0, "HSE06": -13.2, "DD-PBE0": -13.3, "r²SCAN's_slowest_and_fastest_cells": [-17.9, -8.4]}, "400 °C": {"r²SCAN": -1.5, "r²SCAN+rVV10": -1.4, "PBEsol": -0.3, "HSE06": -1.5, "DD-PBE0": -1.6, "r²SCAN's_slowest_and_fastest_cells": [-4.1, 1.1]}}, "by_cell": {"cell 1": {"search": "19 paths that a learned potential proposed, 665 pulls and 38 bands met 116 sites and 86 converged saddles, in 19,783 force calls, of which the last 4,042 gained little or nothing.", "barrier_eV": {"r²SCAN": 1.58, "r²SCAN+rVV10": 1.58, "PBEsol": 1.51, "HSE06": 1.57, "DD-PBE0": 1.57, "RPA on r²SCAN's orbitals, at Γ only, with a screening cutoff of 400 eV": 1.59}, "r²SCAN": {"lowest_site": {"film's_bonds_changed": {"broken": {"Mg–O": 1}, "made": {"Mg–O": 1}}, "neighbours_Å": "O 2.26, O 2.31, O 2.37", "guest's_Bader_charge_e": 0.64, "cell's_moment_μB": 0, "highest_filled_level": {"over_the_film's_valence_edge_eV": -0.2, "share_on_the_guest": 0.55}, "film's_strain_energy_eV": 0.61, "atoms_within_3.6_Å_of_the_guest_xyz": "O -1.29 -0.07 -1.85; O 2.06 1.00 0.34; O 0.99 -2.04 0.68; O 1.22 -0.12 2.84; Mg 0.39 -1.89 2.44; O 0.36 3.00 1.00; Mg 0.39 -0.12 -3.16; O -1.22 0.78 2.85; Si 1.90 2.48 1.00; O -1.65 -1.97 2.08; Mg 3.29 0.06 -0.86; Si -2.33 1.13 -2.36; Si 2.01 -2.98 -0.07; Mg -2.94 -1.43 -1.50"}, "highest_top": {"distance_from_the_lowest_site_Å": 3.8, "film's_bonds_changed_since_then": {"broken": {"Mg–O": 4}, "made": {"Mg–O": 2}}, "neighbours_Å": "O 2.33, O 2.43, O 2.49, Mg 2.54, O 2.62", "guest's_Bader_charge_e": 0.63, "cell's_moment_μB": 0, "film's_strain_energy_eV": 0.9, "atoms_within_3.6_Å_of_the_guest_xyz": "O 0.12 -0.23 2.32; O 2.26 -0.31 -0.84; O 0.26 -1.55 -1.93; Mg -1.72 0.17 1.86; O -2.45 -0.88 0.35; O -1.32 1.00 -2.21; Si 1.54 -0.66 -2.23; O 0.40 2.77 -1.19; O -2.49 1.69 0.51; Si -0.02 1.91 -2.49; Si 1.56 -0.92 2.61; O 1.11 0.80 -2.93; O 2.72 -0.02 1.76; Mg -1.29 -0.83 -2.99; Si 3.40 -0.45 0.33; Si -2.65 -2.22 -0.54"}, "hops": [{"top_eV": 0.24, "neighbours_at_the_top_Å": "O 2.08, O 2.13, Mg 3.42", "next_site_eV": 0.08, "neighbours_there_Å": "O 2.08, O 2.13, Mg 3.43", "guest_moves_Å": 0.6, "film's_largest_move_Å": 1.4, "lesser_sites_passed": 2}, {"top_eV": 1.58, "neighbours_at_the_top_Å": "O 2.33, O 2.43, O 2.49, Mg 2.54, O 2.62", "next_site_eV": 0.61, "neighbours_there_Å": "O 2.28, O 2.31, O 2.45, O 2.68", "guest_moves_Å": 4.7, "film's_largest_move_Å": 0.9}, {"top_eV": 0.96, "neighbours_at_the_top_Å": "O 2.18, O 2.25, O 2.40, O 2.65", "next_site_eV": 0.35, "neighbours_there_Å": "O 2.22, O 2.31, O 2.35", "guest_moves_Å": 2.8, "film's_largest_move_Å": 0.6}, {"top_eV": 1.22, "neighbours_at_the_top_Å": "O 2.24, O 2.56, O 2.69", "next_site_eV": 0.86, "neighbours_there_Å": "O 2.16, O 2.22, O 2.71", "guest_moves_Å": 0.2, "film's_largest_move_Å": 1.4, "lesser_sites_passed": 2}, {"top_eV": 1.48, "neighbours_at_the_top_Å": "O 2.19, O 2.30, O 2.61, O 2.66", "next_site_eV": 1.22, "neighbours_there_Å": "O 2.20, O 2.35, O 2.62, O 2.62, O 2.69", "guest_moves_Å": 0.3, "film's_largest_move_Å": 2.8, "lesser_sites_passed": 2}, {"top_eV": 1.49, "neighbours_at_the_top_Å": "O 2.35, O 2.41, O 2.67, Mg 3.22", "next_site_eV": 0.63, "neighbours_there_Å": "O 2.25, O 2.30, O 2.44, O 2.49, O 2.54, Mg 2.90", "guest_moves_Å": 4.2, "film's_largest_move_Å": 0.7}], "film's_bonds_changed_at_the_end": {"broken": {"Mg–O": 10}, "made": {"Mg–O": 11}}, "lasting_change_in_the_film_eV": 0.5}}, "cell 2": {"search": "102 pulls and 4 bands met 43 sites and 8 converged saddles, in 4,025 force calls, of which the last 3,646 gained little or nothing.", "barrier_eV": {"r²SCAN+rVV10": 2.27, "PBEsol": 2.04, "HSE06": 2.31, "DD-PBE0": 2.34}, "r²SCAN": {"lowest_site": {"film's_bonds_changed": {"broken": {"Mg–O": 8}, "made": {"Mg–O": 9}}, "neighbours_Å": "O 2.10, O 2.25, O 2.56", "guest's_Bader_charge_e": 0.68, "cell's_moment_μB": 0, "highest_filled_level": {"over_the_film's_valence_edge_eV": -0.16, "share_on_the_guest": 0.54}, "film's_strain_energy_eV": 0.0, "atoms_within_3.6_Å_of_the_guest_xyz": "O -1.74 0.24 1.16; O 1.38 -1.45 -1.02; O 1.17 1.85 -1.33; O 0.17 2.57 1.12; O 1.22 0.04 2.69; Si 0.47 3.00 -0.39; Si 1.81 -2.51 0.15; O 0.50 -2.94 1.05; O -2.04 -2.36 0.63; Si -2.63 -1.04 1.50; Mg -1.71 2.04 1.97; Si 1.82 -1.12 -2.57; O 2.70 -1.60 1.18; O 0.39 -1.09 -3.33; Si 2.78 1.59 -1.62"}, "highest_top": {"distance_from_the_lowest_site_Å": 8.2, "film's_bonds_changed_since_then": {"made": {"Mg–O": 1}}, "neighbours_Å": "O 2.02, O 2.10, O 2.48, Mg 3.36", "guest's_Bader_charge_e": 0.65, "cell's_moment_μB": 0, "film's_strain_energy_eV": 0.79, "atoms_within_3.6_Å_of_the_guest_xyz": "O 0.54 1.75 -0.84; O -0.23 -1.90 0.87; O -1.43 -1.46 -1.41; Si -0.36 -1.22 2.39; O -1.59 -0.14 2.28; Si -1.19 -2.64 -0.29; Si -0.14 1.75 -2.39; O 0.97 -0.33 2.79; O -0.09 0.22 -2.97; Si 1.37 2.70 0.19; O 2.47 1.75 0.94; O -1.72 1.89 -2.02; Si -1.02 -1.14 -2.97; Mg 2.91 -0.43 1.63; O 0.41 3.31 1.34"}, "hops": [{"top_eV": 0.9, "neighbours_at_the_top_Å": "O 2.26, O 2.49, O 2.69", "next_site_eV": 0.66, "neighbours_there_Å": "O 2.46, O 2.50, O 2.51, O 2.54, O 2.62", "guest_moves_Å": 6.4, "film's_largest_move_Å": 0.5, "lesser_sites_passed": 1}, {"neighbours_at_the_top_Å": "O 2.02, O 2.10, O 2.48, Mg 3.36", "next_site_eV": 0.0, "neighbours_there_Å": "O 2.10, O 2.25, O 2.56", "guest_moves_Å": 4.7, "film's_largest_move_Å": 0.5}], "film's_bonds_changed_at_the_end": "none", "lasting_change_in_the_film_eV": 0.0}}}, "run_times": ["further relaxations at one charge, in r²SCAN at the searches' cutoff, in our DFT code, 2 runs (111 atoms): 53 to 56 s each on one H100.", "a stretch of the search for hops, in r²SCAN at the searches' cutoff, in our DFT code, 5 runs (111 atoms): 309 to 668 s each on one H100.", "searches for saddles and their ends with a learned potential, and not DFT, 2 runs (111 atoms): 264 to 281 s each on one shared H100.", "saddles from proposed paths, in r²SCAN at the searches' cutoff, in our DFT code (111 atoms): 215 s on one H100.", "bands that could complete a lower chain, in r²SCAN at the searches' cutoff, in our DFT code, 2 runs (111 atoms): 25 to 36 s each on one H100.", "single points in r²SCAN, with the search for lower states, in our DFT code, 7 runs (110 to 111 atoms): 73 to 388 s each on 8 vCPUs (AMD EPYC 9755).", "single points in r²SCAN, then r²SCAN+rVV10, then PBEsol, with the search for lower states, in our DFT code, 5 runs (111 atoms): 102 to 137 s each on 8 vCPUs (AMD EPYC 9755).", "single points in HSE06, then DD-PBE0, with the search for lower states, in our DFT code, 5 runs (111 atoms): 15 to 29 s each on one H100.", "relaxations of the film with the guest taken out, in r²SCAN at the searches' cutoff, in our DFT code, 2 runs (110 atoms): 142 to 143 s each on 4 vCPUs (AMD EPYC 9755).", "single point with r²SCAN, then the RPA, in our DFT code, 3 runs (111 atoms): 35 to 40 s each on one H100."]}